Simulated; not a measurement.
{"formula": "YGa2", "space_group": "P6/mmm", "property": "relaxed structure and ground state", "method": {"name": "PBEsol", "program": "VASP 6.6.1", "in_general": "The crystal is relaxed with density functional theory in VASP, a plane-wave PAW code, using PBEsol, a GGA functional, with spin. DFT starts from a learned potential's guess (PET-MAD or PET-OMat) where that lies near the starting structure, and from the starting structure too where the guess goes far. A few collinear magnetic orders are tried wherever a moment survives, and the relaxation keeps the starting symmetry unless such an order lowers it. All this is at 0 K, for perfectly ordered crystals, without zero-point energy, spin–orbit coupling, a Hubbard U or long-range dispersion forces. VASP gives the energies, forces and stresses, and our own optimiser moves the atoms and the cell, with the stress corrected for the finite cutoff."}, "values": {"volume_Å3_per_atom": 20.21, "density_g_per_cm3": 6.26, "formation_energy_eV_per_atom": -0.719, "band_gap_eV": 0.0, "magnetic_order": "none"}, "structure": {"cell": {"a": 4.169, "c": 4.027}, "sites": [["Y", "1a", 0, 0, 0], ["Ga", "2d", "1/3", "2/3", 0.5]], "relaxed_in": "PBEsol", "starting_structure": "a measured one from the Crystallography Open Database", "before_relaxation": {"space_group": "P6/mmm", "cell": {"a": 4.217, "c": 4.111}, "sites": [["Y", "1a", 0, 0, 0], ["Ga", "2d", "1/3", "2/3", 0.5]]}}, "measured": ["Measured at an unlisted temperature: a = 4.217 Å and c = 4.111 Å (Yatsenko et al., Journal of the Less-Common Metals 64, 185, 1979; COD 1523117). The relaxed volume is 4.3% smaller."], "notes_on_the_results": {"notes": ["Relaxed YGa₂: space group P6/mmm, 3 atoms in the primitive cell, 20.21 Å³ per atom, 6.26 g/cm³", "Neighbours: Y has 12 Ga at 3.14 Å. Ga has 3 Ga at 2.41 Å and 6 Y at 3.14 Å.", "Formation energy: −0.719 eV per atom, from hcp Y (space group P6_3/mmc) and α-Ga (space group Cmce).", "Magnetism: no moments. No lower state came from starting with parallel spins.", "Band gap (PBEsol): none, so it is a metal. The density of states at the Fermi level, averaged over about 0.1 eV, is 0.41 per eV per atom."]}, "run_times": {"this_calculation": ["VASP, PBEsol single point, 3 runs (3 atoms, light settings): from 12 s (8×8×8 k-mesh) to 23 s (8×8×8 k-mesh, spin-polarised) on 16 vCPUs, summing to 48 s.", "The learned potential PET-OMat, finite-difference Hessian to precondition DFT's relaxation, 2 runs (3 atoms): 9 to 10 s each on 4 vCPUs (AMD EPYC).", "VASP, PBEsol relaxation, 2 runs (3 atoms): 24 s (392 k-points, 3 steps) and 78 s (13×13×13 k-mesh, 4 steps) on 16 vCPUs (AMD EPYC).", "VASP, PBEsol single point with band energies (3 atoms, 10×10×10 k-mesh, bands at 171 k-points): 38 s on 16 vCPUs (AMD EPYC).", "Together these used 51 vCPU-minutes."]}}